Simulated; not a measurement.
{"formula": "V3Te4", "space_group": "C2/m", "property": "core-level shift in X-ray photoemission", "of": {"line": "V 2p", "reference": "vanadium, in space group 229"}, "method": {"name": "r²SCAN without spin–orbit coupling, with a core electron lifted to the Fermi level on one atom in a supercell of 42 atoms, and the valence electrons relaxed (ΔSCF). Our own script subtracts the reference crystal's result", "program": "VASP 6.6.1", "known_error": "Our only tests on magnets were ten lines of Fe, Co, Ni, NiO, Co₃Sn₂S₂, CuBi₂O₄ and VN (to which r²SCAN gives moments), of which divalent Cu's lay 1.5 eV below the measured one, and the others from 0.7 below to 0.4 above, while in ionic oxides without moments most lines were about 1 eV too high."}, "notes": ["The sites of V are numbered as the structure lists them, and a value without a site is the mean over its atoms.", "A positive shift is a higher binding energy than the reference's. The initial-state part is from the level's depth in the ground state, and the screening part is positive where the hole is screened less well than in the reference. Satellites, vibrations and surfaces are left out.", "The level's depth is from the crystal's own cell, and the screening part from two runs of the supercell with the same settings, with the hole and without. There the hole's atom is a species of its own, and the others may have softer PAW files.", "The reference was calculated at its measured structure.", "The remaining notes are on the crystal's structure and ground state.", "r²SCAN can give a metal moments that are too large, or that the real one lacks, and can choose the wrong order.", "r²SCAN's large moments on V made several metals' volumes over 5% too large in our tests."], "caution": "The crystal's structure or ground state is in some doubt; see the notes after the results.", "values": {"binding_energy_from_the_fermi_level_eV": 511.61, "binding_energy_shift_eV": -0.49, "initial_state_part_eV": -0.16, "screening_part_eV": -0.33, "binding_energy_from_the_fermi_level_by_site_eV": {"V1": 511.61, "V2": 511.61}, "binding_energy_shift_by_site_eV": {"V1": -0.49, "V2": -0.49}, "initial_state_part_by_site_eV": {"V1": -0.13, "V2": -0.18}, "screening_part_by_site_eV": {"V1": -0.36, "V2": -0.31}, "counted_from": "the Fermi level", "reference_counted_from": "the Fermi level"}, "structure": {"cell": {"a": 14.035, "b": 3.998, "c": 6.931, "beta": 118.02}, "sites": [["V", "2a", 0, 0, 0], ["V", "4i", 0.2571, 0, 0.2873], ["Te", "4i", 0.1134, 0, 0.4518], ["Te", "4i", 0.3647, 0, 0.0253]], "relaxed_in": "r²SCAN", "starting_structure": "a measured one from the Crystallography Open Database"}, "ground_state": {"method": "r²SCAN", "program": "our DFT code", "energy_above_hull_meV_per_atom": 0, "magnetic_order": "ferromagnetic", "kind_of_order_is_decided_in_this_method": false}, "notes_on_the_results": {"notes": ["The spins were started in the crystal's ferromagnetic order. The reference, vanadium, is calculated with no moments allowed, so any shift includes what the moments themselves do. The calculated moment on V, if it is real, would split the line into a multiplet. That is left out, since the level is averaged over both spins, so a spectrum's tallest peak may lie elsewhere. The hole changes its atom's valence moment from 2.3 to 3.6 μB at V1 and from 2.2 to 3.5 μB at V2. A real line then has satellites, and this is the energy of its best screened part.", "The remaining notes are on the crystal's structure and ground state.", "Its volume ends 10% larger and its cell's b ends 8% longer than in the measured structure from which it began, which is beyond the usual error.", "Learned potentials relaxed some other structures of this formula and put them higher, and DFT didn't calculate them, so one may still be lower.", "The magnetic order is undecided, since the lowest states are too close to rank with confidence."]}, "run_times": {"this_property": ["VASP, r²SCAN ground state with its core levels, 2 runs: 14 s (1 atom, 25×25×25 k-mesh) and 6.8 min (7 atoms, 512 k-points, spin-polarised) on 16 vCPUs (AMD EPYC).", "VASP, r²SCAN ΔSCF core-level binding energy from a ground state and a core-hole run, 3 runs: from 2.9 min (27 atoms, 4×4×4 k-mesh) to 2.1 h (42 atoms, 32 k-points, spin-polarised) on 16 vCPUs (AMD EPYC), summing to 2.6 h.", "Together these used 44 vCPU-hours.", "Its runs, timed or not, include those on its reference."]}}